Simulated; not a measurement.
{"formula": "BiReO4(OH)2", "space_group": "P1", "property": "spin–orbit splittings at the band edges", "method": {"name": "r²SCAN with spin–orbit coupling", "program": "dft", "known_error": "In our tests on 11 semiconductors with no atom heavier than tellurium, r²SCAN's split-off energies were typically 5% under the measured ones (in Carrier and Wei, arXiv:cond-mat/0403409), while its gaps are usually too narrow, and its spin splittings have had only one test against measurement (Sakano et al., arXiv:1205.3005)."}, "notes": ["The bands, and so the gap, were made self-consistent with spin–orbit coupling, with no atom moved.", "Coordinates of k are in the reciprocal axes of the conventional cell.", "The remaining notes are on the crystal's structure and ground state.", "With spin–orbit coupling a gap in r²SCAN is usually too narrow, so it needn't be nearer the real one than the gap without."], "values": {"r²SCAN_gap_without_the_coupling_eV": 2.64, "r²SCAN_gap_with_the_coupling_eV": 2.37, "valence_top_at": "near k = (0.33, −0.12, 0.04)", "conduction_bottom_at": "near k = (0.43, −0.04, 0.05)", "valence_spin_splitting_meV": 28, "conduction_spin_splitting_meV": 200, "conduction_spin_splitting_coefficient_α_eV_Å": 0.95}, "structure": {"cell": {"a": 5.257, "b": 4.945, "c": 5.926, "alpha": 61.72, "beta": 65.86, "gamma": 63.48}, "sites": [["Bi", "1a", 0, 0, 0], ["Re", "1a", 0.5044, 0.5018, 0.5104], ["O", "1a", 0.0731, 0.72, 0.7663], ["O", "1a", 0.2379, 0.5565, 0.2899], ["O", "1a", 0.3779, 0.1413, 0.7279], ["O", "1a", 0.4545, 0.91, 0.3003], ["O", "1a", 0.6559, 0.4817, 0.7338], ["O", "1a", 0.8179, 0.3141, 0.316], ["H", "1a", 0.2417, 0.3493, 0.3055], ["H", "1a", 0.898, 0.7685, 0.7178]], "relaxed_in": "r²SCAN", "starting_structure": "a calculated one from the Alexandria database"}, "ground_state": {"method": "r²SCAN", "program": "dft", "energy_above_hull_meV_per_atom": 32, "magnetic_order": "none"}, "notes_on_the_results": {"notes": ["Without the coupling, neither edge is a threefold level that lies clear of the other bands, so no split-off energy is given.", "Spins at the valence edge: the band's two branches lie 28 meV apart, with their spins roughly along [1 −3 −3]. The edge is a valley away from the k-points at which time reversal makes them meet, so it has no linear coefficient. Of such points the band comes nearest to the edge at the zone-boundary point k = (0.5, 0, 0), 92 meV lower, near which its branches part by 2αk, with α of 0.15 eV Å roughly along [1 0 −3] and 0.07 across it.", "Spins at the conduction edge: the band's two branches lie 200 meV apart. The edge lies 0.138 Å⁻¹ from the zone-boundary point k = (0.5, 0, 0), where time reversal makes them meet, and 60 meV lower than the band there. Near that point they part by 2αk, with a linear coefficient α of 0.95 eV Å roughly along [2 0 −3], 0.54 roughly along [3 −1 1], and 0.14 at right angles to both. The spins mix Rashba's pattern with Dresselhaus's. Their component along any one axis makes up at most 86% of their squared length, with each direction of k weighted by its splitting squared. But the spin–orbit field that splits the branches keeps less to one axis than the spins do, since they follow it more fully along some axes than along others. The field's share, which is the largest α² over the sum of α² along α's three principal axes, is 75%, and counts as the overall share. Rashba's pattern makes up 22% of the spins' squared length, with the same weights.", "The remaining notes are on the crystal's structure and ground state.", "Without spin–orbit coupling, a wide gap in r²SCAN of an oxide of Bi is typically within about 10% of the measured edge of absorption."]}, "run_times": {"this_property": ["r²SCAN+SOC single point with band energies (10 atoms, 80 k-points, with a search for the band edges over many further k-points): 11 s on 16 vCPUs (AMD EPYC)."]}}